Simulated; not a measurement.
{"formula": "CsCdScO3", "space_group": "Cmcm", "property": "Bader charges", "method": {"name": "r²SCAN, with Bader's analysis of the density", "program": "our DFT code", "known_error": "In our tests on over 100 crystals, our DFT code's and VASP's mean charges of an element differed by 0.01 e in the median, and by about 0.3 e at most, in perchlorates, where our DFT code's match a calculation with all the electrons."}, "notes": ["A Bader charge is not an oxidation state: in a salt it's usually smaller, and in an alloy it also counts how the atoms share the space.", "Our own script averages the atoms' charges, and gives any maximum of the density on a bond between two like atoms of a non-metal or metalloid to those atoms.", "The remaining notes are on the crystal's structure and ground state.", "The gap in r²SCAN is typically 20 to 30% too narrow, by our tests."], "values": {"mean_charges_e": {"Cs": 0.79, "Cd": 1.24, "Sc": 2.02, "O": -1.35}, "mean_basin_volumes_Å3": {"Cs": 29.4, "Cd": 15.3, "Sc": 9.2, "O": 14.9}}, "structure": {"cell": {"a": 5.956, "b": 11.176, "c": 5.93}, "sites": [["Cs", "4c", 0, 0.2428, 0.25], ["Cd", "4c", 0, 0.926, 0.25], ["Sc", "4c", 0, 0.5587, 0.25], ["O", "4c", 0, 0.7305, 0.25], ["O", "8e", 0.2683, 0, 0]], "relaxed_in": "r²SCAN", "starting_structure": "a calculated one from the Alexandria database"}, "ground_state": {"method": "r²SCAN", "program": "our DFT code", "energy_above_hull_meV_per_atom": 10, "magnetic_order": "none"}, "run_times": {"this_property": ["Our DFT code, r²SCAN single point with Bader charges (12 atoms, 200 k-points): 21 s on 4 vCPUs (Intel Xeon)."]}}